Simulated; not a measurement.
{"formula": "Li2SrSnS4", "space_group": "I-42m", "property": "piezoelectric response", "method": {"name": "r²SCAN, from the Berry phases and stresses of strained cells, the Born charges and the vibrations at Γ, at 0 K", "program": "dft", "known_error": "In our tests of r²SCAN on three crystals like wurtzite, d₃₃ was 2 to 20% from the measured one, and a soft crystal's coefficients, or those whose electrons' and atoms' parts largely cancel, can be much further off."}, "notes": ["The coefficients are the independent ones of one domain, in Voigt's notation, with x along a and y in the plane of a and b. e is for a held strain, and d for a free crystal. Both change sign in the inverted crystal.", "The values leave out spin–orbit coupling.", "The remaining notes are on the crystal's structure and ground state.", "The gap in r²SCAN is typically 20 to 30% too narrow, by our tests."], "values": {"largest_longitudinal_e_C_per_m2": 0.39, "largest_longitudinal_d_pC_per_N": 8.5, "largest_shear_d_pC_per_N": 26.3, "size_of_hydrostatic_d_pC_per_N": 0.0, "largest_longitudinal_g_mV_m_per_N": 90.7, "largest_thickness_coupling_k2_percent": 2.5, "largest_shear_thickness_coupling_k2_percent": 7.6, "largest_clamped_film_e31f_C_per_m2": 0.62, "largest_harvesting_figure_GPa": 4.0, "e_C_per_m2": {"e14": -0.2, "e36": -0.62}, "d_pC_per_N": {"d14": -9.0, "d36": -26.3}, "elastic_constants_GPa": {"C11": 85.5, "C12": 27.0, "C13": 28.5, "C33": 47.8, "C44": 22.0, "C66": 23.5}}, "structure": {"cell": {"a": 6.693, "c": 8.011}, "sites": [["Li", "4d", 0, 0.5, 0.25], ["Sr", "2a", 0, 0, 0], ["Sn", "2b", 0, 0, 0.5], ["S", "8i", 0.2074, 0.2074, 0.3289]], "relaxed_in": "r²SCAN", "starting_structure": "a measured one from the Crystallography Open Database"}, "ground_state": {"method": "r²SCAN", "program": "dft", "energy_above_hull_meV_per_atom": 0, "magnetic_order": "none"}, "notes_on_the_results": {"notes": ["The longitudinal e is largest in size along (x, y, z) = (0.58, 0.58, 0.58), at −0.39 C/m². Of that, +0.30 comes from the electrons with the atoms held, and −0.69 from the atoms' shifts.", "A plate's most nearly longitudinal thickness vibration has a coupling k² of up to 2.5%, with the plate's normal along (x, y, z) = (0.55, 0.55, 0.64). Along it, the static permittivity with the cell held is 10.0, and the stiffness against stretching is 71 GPa. A shear thickness vibration's k² is up to 7.6%, with the normal along (x, y, z) = (0.71, 0.00, 0.70). Its motion is along (x, y, z) = (0.00, 1.00, 0.00), with an e of 0.41 C/m² in size and a stiffness at zero field of 22.8 GPa. The static permittivity along that normal is 10.1.", "In a film that its substrate holds in the plane, the transverse coefficient e₃₁,f, which is the charge on its faces for a stretch in the plane, is up to 0.62 C/m² in size, with the film's normal along c. With that normal, e₃₁,f is −0.62 C/m² for a stretch along (x, y, z) = (0.71, 0.71, 0.00), against +0.62 for one across that. Of the −0.62, +0.22 comes from the electrons with the atoms held, and −0.84 from the atoms' shifts. The harvesting figure e₃₁,f²/ε is up to 4.0 GPa, with the normal along c, where the film's relative permittivity is 10.7.", "In size, the largest longitudinal d is 8.5 pC/N, along (x, y, z) = (0.58, 0.58, 0.58). The largest voltage coefficient g of a plate with electrodes on its faces, which is d over the free crystal's permittivity, both along its normal, is 90.7 mV m/N, along (x, y, z) = (0.59, 0.59, 0.54). The largest shear coefficient of any cut is 26.3 pC/N in size, with the field along c, and the shear in the plane normal to the field. The crystal isn't polar, so an equal pressure on all sides gives no polarisation."]}, "run_times": {"this_property": ["r²SCAN DFPT Γ-point phonons, permittivity and Born charges with their ground state (8 atoms, 5×5×5 k-mesh, further k-points of its own for the field's response): 12 s on 16 vCPUs (AMD EPYC).", "r²SCAN single point with Berry-phase polarisation, 5 runs (8 atoms, 4×4×4 k-mesh): 6 to 14 s each on 4 vCPUs, summing to 42 s.", "Together these used 6.0 vCPU-minutes."]}}